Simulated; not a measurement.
{"formula": "Ir4Si5", "space_group": "P2_1/m", "property": "surface energy and work function", "of": {"face": "(1 1 0)", "termination": "Si, with Si at 0.11 Å and 3 Si at 0.51 Å beneath it as cut"}, "method": {"name": "r²SCAN on a slab", "program": "dft", "known_error": "In our r²SCAN tests, work functions were 0.2 eV too low on average and up to 0.7 (37 faces of 16 crystals), and five elements' mean surface energies within 21% of measurement; compounds' are untested."}, "notes": ["The surface stress is rough: in our test on one face of a metal, it went from 0.8 to 1.9 N/m with the mesh and the thickness.", "The slab is bare and stoichiometric. A learned potential (PET-OMat) chose its cut and starting positions, from which r²SCAN relaxed it. A reconstruction may have been missed, and no other thickness was tried.", "The values leave out spin–orbit coupling."], "caution": "The crystal's structure or ground state is in some doubt; see the notes after the results.", "values": {"surface_energy_J_per_m2": 1.64, "work_function_eV": 4.8, "tensile_surface_stress_averaged_over_directions_N_per_m": 0.1, "outer_atoms_move_out_from_slab_middle_A": {"Si": -0.28}}, "structure": {"cell": {"a": 5.912, "b": 3.622, "c": 12.376, "beta": 100.15}, "sites": [["Ir", "2e", 0.1043, 0.25, 0.2733], ["Ir", "2e", 0.2178, 0.25, 0.0489], ["Ir", "2e", 0.2948, 0.25, 0.7305], ["Ir", "2e", 0.2995, 0.25, 0.5008], ["Si", "2e", 0.0298, 0.25, 0.8583], ["Si", "2e", 0.4677, 0.25, 0.2246], ["Si", "2e", 0.4944, 0.25, 0.922], ["Si", "2e", 0.6438, 0.25, 0.6372], ["Si", "2e", 0.8917, 0.25, 0.4256]], "relaxed_in": "r²SCAN", "starting_structure": "a calculated one from the Materials Project", "slab": {"atoms": 72, "thickness_A": 12.3, "surface_cell": {"a": 6.93, "b": 12.38, "gamma": 98.6}}}, "ground_state": {"method": "r²SCAN", "program": "dft", "energy_above_hull_meV_per_atom": 0, "magnetic_order": "none"}, "notes_on_the_results": {"notes": ["The cut breaks 18.9 Ir–Si (2.30 to 2.73 Å), 5.9 Si–Si (2.60 to 2.65 Å) and 3.5 Ir–Ir (2.97 to 2.99 Å) bonds per nm², for the two new faces together.", "The remaining notes are on the crystal's structure and ground state.", "Learned potentials relaxed some other structures of this formula and put them higher, and DFT didn't calculate them, so one may still be lower."]}, "run_times": {"this_property": ["The learned potential PET-OMat, first guess at the structure, which DFT may not use (18 atoms): 14 s on 4 vCPUs (AMD EPYC).", "The learned potential PET-OMat, screening and relaxations of candidate slabs, 3 runs (at most 112 atoms): from 66 s (1 face) to 7.0 min (14 faces) on 16 vCPUs (AMD EPYC), summing to 10 min.", "r²SCAN relaxation in a fixed cell, 4 runs (cell with vacuum): from 61 s (18 atoms, 70 k-points, 5 steps) to 10 min (72 atoms, 18 k-points, 6 steps) on 16 vCPUs (AMD EPYC), summing to 16 min.", "r²SCAN single point, 8 runs: from 18 s (18 atoms, 150 k-points, cell with vacuum) to 4.0 min (72 atoms, 40 k-points, cell with vacuum) on 16 vCPUs, summing to 9.1 min.", "Together these used 9.3 vCPU-hours.", "These runs were for 4 cuts of its faces together."]}}